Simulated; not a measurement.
{"formula": "TlAuVCl6", "space_group": "P1", "property": "Mössbauer parameters", "of": {"nucleus": "197Au"}, "method": {"name": "r²SCAN+rVV10", "program": "dft", "known_error": "Those of linear gold(I) were 11 to 38% too small, and those of square-planar gold(III) up to 1.9 mm/s off, most of all where the measured one is near zero. These runs use the DFT code's usual PAW data, as the ground state did."}, "notes": ["The hyperfine field rests on the calculated magnetic order, leaves out its orbital and dipolar parts, which can be as large, and isn't given as a value. It has hardly been tested at this nucleus, and may be several times off.", "Spin–orbit coupling is left out, which can move the gradients at and beside Tl and Au. In our tests it moved some heavy elements' by next to nothing, and Bi's in Bi₂Se₃ by over half.", "The gradients are those of the magnetic state, whose order, uneven filling of the orbitals or slight distortion can give a site a gradient or an asymmetry that the structure's symmetry forbids.", "The remaining notes are on the crystal's structure and ground state.", "In our tests on five chlorides and bromides, the gap in r²SCAN with a U was up to 1.5 eV too narrow.", "r²SCAN+U+rVV10 can choose the wrong magnetic order, or give one to a crystal that really has none.", "A U can give moments to a compound with one d electron that really has none, as it does the metal SrVO₃, and VO₂, whose ions really pair."], "caution": "The crystal's structure or ground state is in some doubt; see the notes after the results.", "structure": {"cell": {"a": 6.495, "b": 6.685, "c": 6.775, "alpha": 122.1, "beta": 99.35, "gamma": 97.19}, "sites": [["Tl", "1a", 0, 0, 0], ["Au", "1a", 0.0928, 0.277, 0.7688], ["V", "1a", 0.655, 0.5592, 0.2996], ["Cl", "1a", 0.306, 0.6216, 0.1235], ["Cl", "1a", 0.4883, 0.1929, 0.2044], ["Cl", "1a", 0.5533, 0.773, 0.6363], ["Cl", "1a", 0.7001, 0.4263, -0.0642], ["Cl", "1a", 0.8622, 0.9644, 0.4019], ["Cl", "1a", 0.9742, 0.5369, 0.4722]], "relaxed_in": "r²SCAN+U+rVV10 (U = 1 eV on V)", "starting_structure": "a calculated one from the Alexandria database"}, "values": {"sites": {"Au": {"isomer_shift_mm_per_s": null, "quadrupole_splitting_mm_per_s": -3.91, "Vzz_1e21_V_per_m2": -36.3, "asymmetry": 0.3, "Vzz_axis": "towards a neighbouring Cl", "contact_hyperfine_field_T": null}}}, "ground_state": {"method": "r²SCAN+U+rVV10", "program": "dft", "energy_above_hull_meV_per_atom": 106, "magnetic_order": "ferromagnetic", "kind_of_order_is_decided_in_this_method": false}, "notes_on_the_results": {"notes": ["The parameters are for atoms at rest. Velocities are for the γ ray of 77.3 keV. They are calculated without the U, on the structure and in the magnetic order that r²SCAN+U+rVV10 gave. The splitting has the sign of eQVzz, for the ground level's tabulated quadrupole moment Q of +547 mb (Stone, IAEA, INDC(NDS)-0833, 2021).", "At Au the isomer shift comes out as +0.02 mm/s.", "At Au the calculation gives a contact hyperfine field of −0.3 T, counted as positive along the crystal's net spin moment.", "By Löwdin's projections in the DFT code, Au's d orbitals hold 9.65 electrons, and dxy + dx²−y² − (dxz + dyz)/2 − dz² is +0.25, with z along the axis of Vzz. These counts move charge from anions to cations, so they compare only between sites with like neighbours, and to about 0.03 electron. A positive imbalance makes Vzz more positive, but uneven p orbitals, which aren't counted, often outweigh it.", "The isomer shift is against a source in Pt, from the density at the nucleus by a straight line that is fitted to the measured shifts of 12 sites. It misses those by nearly a fifth of their range, so the shift isn't given as a value.", "The remaining notes are on the crystal's structure and ground state.", "The crystal's relaxation moved far from the starting structure.", "The magnetic order is undecided, since the lowest states are too close to rank with confidence.", "The gap depends on the order: in r²SCAN+U+rVV10 and on the same k-points, another state, with opposed spins and no net moment, has a gap that is 0.16 eV wider.", "The electrons with a U may settle in several states, and this is the lowest that a search found in this cell."]}, "run_times": {"this_property": ["r²SCAN+rVV10 single point with electric field gradients (9 atoms, 180 k-points, spin-polarised): 5.6 min on 4 vCPUs (Intel Xeon).", "r²SCAN+rVV10 single point, 3 runs (9 atoms, spin-polarised): from 39 s (48 k-points) to 66 s (180 k-points) on 16 vCPUs (Intel Xeon), summing to 2.6 min.", "Together these used 65 vCPU-minutes."]}}